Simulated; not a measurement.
{"formula": "Tl3CoCl6", "space_group": "Cmc2_1", "property": "plasma frequency and Fermi velocity", "method": {"name": "r²SCAN+U+rVV10 (U = 2.3 eV on Co)", "program": "The DFT code and BoltzTraP2 26.3.1", "known_error": "In our tests on 28 metals, its plasma frequencies missed the measured ones by 13% in the median and were mostly too high, most of all in the magnets Fe and FeSn, at 1.7 and 2.6 times the measured."}, "notes": ["BoltzTraP2 interpolated the bands from 173 irreducible k-points. The sums over the Fermi surface are at 300 K, without spin–orbit coupling. The plasma frequency is Drude's, unscreened. All electrons are taken to have one mean free path λ, which isn't calculated. Correlations that make electrons heavier are left out.", "These figures depend on the U, and this method can leave a real Mott insulator metallic.", "These are the figures of the magnetic order that is given, and can change much with that order.", "The remaining notes are on the crystal's structure and ground state.", "r²SCAN+U+rVV10 can choose the wrong magnetic order, or give one to a crystal that really has none."], "caution": "The crystal's structure or ground state is in some doubt; see the notes after the results.", "structure": {"cell": {"a": 10.933, "b": 14.77, "c": 7.303}, "sites": [["Tl", "4a", 0, 0.1223, 0], ["Tl", "8b", 0.1905, 0.3987, 0.0144], ["Co", "4a", 0, 0.3156, 0.5804], ["Cl", "4a", 0, 0.2987, 0.2743], ["Cl", "4a", 0, 0.4609, 0.6866], ["Cl", "8b", 0.1714, 0.254, 0.7043], ["Cl", "8b", 0.1634, 0.0032, 0.2604]], "relaxed_in": "r²SCAN+U+rVV10 (U = 2.3 eV on Co)", "starting_structure": "a calculated one from the Alexandria database"}, "values": {"plasma_frequency_eV": 0.75, "rms_fermi_velocity_1e5_m_per_s": 1.21, "resistivity_times_mean_free_path_1e-16_ohm_m2": 121, "lowest_plasma_frequency_eV": 0.59, "highest_plasma_frequency_eV": 0.99, "resistivity_times_mean_free_path_along_best_axis_1e-16_ohm_m2": 71.5, "resistivity_times_mean_free_path_along_worst_axis_1e-16_ohm_m2": 192, "spin_polarisation_of_current_percent": -90}, "ground_state": {"method": "r²SCAN+U+rVV10", "program": "dft", "energy_above_hull_meV_per_atom": 124, "magnetic_order": "ferromagnetic", "kind_of_order_is_decided_in_this_method": false}, "notes_on_the_results": {"notes": ["The plasma frequency is 0.99 eV along c, 0.60 along b and 0.59 along a, with a root mean square of 0.75.", "The resistivity times λ is 71.5 × 10⁻¹⁶ Ω m² along c, 180 along a and 192 along b, with a harmonic mean of 121.", "The mean plasma frequency is 0.17 eV for the majority spin and 0.73 eV for the minority spin, which add in squares. In these sums the two spins have 0.11 and 0.33 states per eV and atom, with root-mean-square velocities of 0.54 and 1.36 × 10⁵ m/s. With one relaxation time, the current's spin polarisation is 90%, in favour of the minority spin.", "The remaining notes are on the crystal's structure and ground state.", "The crystal's strongest bonds, judged by their lengths, formed chains before its relaxation, and now form a three-dimensional network.", "The magnetic order is undecided, since the lowest states are too close to rank with confidence.", "The crystal comes out as a metal with its U, which suits insulators: a U favours moments, and an order of charges or orbitals that would open a gap can be missed."]}, "run_times": {"this_property": ["r²SCAN+U+rVV10 single point with band energies, 5 runs (20 atoms, 180 k-points, spin-polarised): from 90 s (bands at 36 k-points) to 5.3 min (bands at 320 k-points) on 16 vCPUs, summing to 17 min.", "BoltzTraP2, band interpolation and Boltzmann transport, 3 runs (20 atoms, 10 bands): from 3 s (36 irreducible k-points) to 3 s (173 irreducible k-points) on 4 vCPUs (AMD EPYC), summing to 9 s.", "Together these used 4.5 vCPU-hours."]}}